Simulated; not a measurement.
{"formula": "Y3Pd5", "space_group": "Cmcm", "property": "vacancy", "of": {"defect": "Y vacancy", "site": ["Y", "4c", 0, 0.1212, 0.25], "charge": 0}, "method": {"name": "r²SCAN supercell, relaxed in a fixed cell", "program": "dft", "known_error": "In 25 pure metals the vacancy's energy was 0.3 eV from the measured one on average and up to 1.1 eV off; no alloy or metallic compound was checked, and of magnetic compounds only two oxides, whose O vacancies were 0.3 and 0.9 eV too high."}, "notes": ["It is in a supercell of 64 atoms that repeats every 11.6 Å.", "In the compound the chemical potential of Y is at most its element's, and wherever it is lower, the vacancy costs less by as much.", "An element's sites are numbered in the order in which the structure lists them."], "values": {"formation_energy_with_its_atom_put_in_its_element_eV": 3.02, "the_same_with_no_atom_moved_eV": 3.91, "element_as": "hcp Y (space group P6_3/mmc, ferromagnetic in r²SCAN, unlike the real metal; the moments lower that metal by about 40 meV per Y atom)", "change_of_net_moment_muB": 0.0}, "structure": {"cell": {"a": 9.173, "b": 7.137, "c": 9.598}, "sites": [["Y", "4c", 0, 0.1212, 0.25], ["Y", "8e", 0.2975, 0, 0], ["Pd", "4c", 0, 0.5199, 0.25], ["Pd", "8f", 0, 0.1865, 0.548], ["Pd", "8g", 0.2221, 0.7806, 0.25]], "relaxed_in": "r²SCAN", "starting_structure": "a calculated one from the Open Quantum Materials Database"}, "ground_state": {"method": "r²SCAN", "program": "dft", "energy_above_hull_meV_per_atom": 0, "magnetic_order": "none"}, "notes_on_the_results": {"notes": ["Of the sites that DFT relaxed, the cheapest is Y1.", "Relaxing moves the nearest atoms: 9 Pd by between 0.84 Å inwards and 0.20 Å outwards. The distances that shorten by 0.4 Å or more, to under 3.6 Å, are 2 Pd–Pd from 3.72 to 2.95 Å, 4 Pd–Pd from 3.89 to 2.99 Å and 1 Pd–Pd from 3.88 to 3.38 Å.", "One Y lies 7.1 Å away, about as far as the supercell reaches, yet its bond to one Pd, which is 5.1 Å from the defect, goes from 3.17 to 3.03 Å. So the distortion may be that of the defect and its copies together, and a lone one's may differ. A learned potential (PET-OMat) gave DFT its first guesses, and found no other low minimum by pushing the atoms around this vacancy. From the undistorted crystal, DFT reached the same energy. Also relaxed: Y2, 0.53 eV higher (its largest move is Pd's 0.12 Å). That comparison is only on the relaxation's coarser k-points."]}, "run_times": {"this_property": ["The learned potential PET-OMat, relaxations of a supercell with a vacancy (63 atoms, 2 defect positions): 32 s on 16 vCPUs (AMD EPYC).", "r²SCAN relaxation in a fixed cell, 4 runs (16 k-points): from 28 s (64 atoms, 5 steps) to 2.4 min (63 atoms, 8 steps) on 16 vCPUs, summing to 5.3 min.", "r²SCAN single point, 9 runs (63 atoms): from 34 s (16 k-points, spin-polarised) to 3.3 min (5×5×5 k-mesh) on 16 vCPUs, summing to 14 min.", "r²SCAN single point, 2 runs (16 atoms): 17 s (64 k-points) and 57 s (500 k-points) on 4 vCPUs (Intel Xeon 6975P-C).", "Together these used 5.4 vCPU-hours.", "Its runs, timed or not, include those on the perfect crystal, but not any shared ones behind its element's energy."]}}